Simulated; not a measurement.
{"formula": "PbSnS2", "space_group": "Pmc2_1", "property": "one free layer's structure and bands, and the energy to peel it off the crystal", "method": {"name": "r²SCAN+rVV10", "program": "dft", "known_error": "In our tests its exfoliation energies lay within the wide scatter of measurements for three crystals and 35% under the one measurement for a fourth, the gaps of 11 monolayers were on average a fifth narrower than tunnelling spectra give on a substrate (which itself narrows them), and the ionisation energies of three dichalcogenides were within 0.15 eV of the usual values on a substrate, so that with the narrow gaps their affinities came out 0.4 to 0.6 eV too large, while wide-gap BN's ionisation energy was 1.5 eV too small."}, "notes": ["A layer's two faces differ, and the crystal's layers all point one way, so the free layer's energy includes that of the field across it, which the crystal lacks.", "X lies along the layer's a, and Y along its b.", "The layer is polar, so its ionisation energies and affinities are for its lower face and then its upper one, by the heights in its structure.", "The layer's values leave out spin–orbit coupling, which can narrow a gap by up to about 1 eV, and move its edges, where they have Pb states.", "The layer was relaxed with about 14 Å of vacuum between its images, keeping its symmetry, and wasn't tested for distortions or unstable vibrations. Its cell is converged to about 0.3% by its stress, with any steps made between relaxations in fixed cells.", "The space group and the ground state are the bulk crystal's, as are the sizes of the errors in the later notes, though their warnings about the method hold for the layer too.", "The remaining notes are on the crystal's structure and ground state.", "Without spin–orbit coupling, the gap in r²SCAN+rVV10 of a compound of Pb, Bi or Po can be far wider than the real one, as it is in PbTe and Bi₂Te₃.", "With spin–orbit coupling a gap in r²SCAN+rVV10 is usually too narrow, so it needn't be nearer the real one than the gap without."], "caution": "Some of these results are doubtful; see the notes after them.", "structure": {"free_layer": {"layer_group_in_its_standard_setting": "pm11", "cell": {"a": 4.092, "b": 4.25, "gamma": 90.0}, "columns": ["element", "x", "y", "height_Å"], "atoms": [["Pb", 0.0, 0.235, 1.46], ["Sn", 0.5, 0.7085, -1.46], ["S", 0.0, 0.2939, -1.165], ["S", 0.5, 0.7783, 1.101]], "relaxed_in": "r²SCAN+rVV10"}, "bulk_crystal": {"cell": {"a": 4.054, "b": 4.346, "c": 11.448}, "sites": [["Pb", "2a", 0, 0.1352, 0], ["Sn", "2b", 0.5, 0.3781, 0.2399], ["S", "2a", 0, 0.2323, 0.7568], ["S", "2b", 0.5, 0.2966, 0.461]], "relaxed_in": "r²SCAN+rVV10", "starting_structure": "a calculated one from the Materials Project"}}, "values": {"exfoliation_energy_meV_per_Å2": 34.6, "exfoliation_energy_meV_per_atom": 153, "layer_band_gap_eV": 1.8, "layer_gap_is_direct": false, "layer_least_direct_gap_eV": 1.96, "layer_valence_top_at": "a point 0.8 of the way from Γ to Y", "layer_conduction_bottom_at": "Γ", "layer_ionisation_energy_eV": [5.02, 4.16], "layer_electron_affinity_eV": [3.22, 2.36], "layer_step_in_vacuum_level_eV": 0.86, "layer_magnetic_order": "none", "layer_thickness_between_outermost_nuclei_Å": 2.92, "layer_strain_when_freed_percent": {"least": -2.2, "greatest": 0.9}, "layer_spacing_in_the_crystal_Å": 5.72, "shortest_contact_between_layers_Å": 3.35}, "ground_state": {"method": "r²SCAN+rVV10", "program": "dft", "energy_above_hull_meV_per_atom": 0, "magnetic_order": "none"}, "notes_on_the_results": {"notes": ["Where the edges lie is less sure than the gap, since other valleys may come close.", "The layer's gap in HSE06 isn't given, since that is set up only for a layer with a gap of its own whose two faces' vacuum levels differ by under 0.5 eV.", "In the DFT code's r²SCAN+rVV10, with no dipole correction, the layer's gap is 1.49 eV with spin–orbit coupling and 1.82 eV without. Without the dipole correction, the field of the layer's images can move both these results, so neither can be set against the 1.80 eV that it has with that correction.", "The gap with spin–orbit coupling isn't given as a value, since its run lacks a dipole correction.", "The shortest contact between the crystal's layers is Pb–S, which may be partly a chemical bond, unlike those in the van der Waals crystals of our tests.", "The remaining notes are on the crystal's structure and ground state.", "Learned potentials relaxed some other structures of this formula and put them higher, and DFT didn't calculate them, so one may still be lower."]}, "run_times": {"this_property": ["r²SCAN+rVV10 single point, 8 runs: from 6 s (4 atoms, 24 k-points, cell with vacuum) to 31 s (8 atoms, 224 k-points) on 4 vCPUs, summing to 2.3 min.", "r²SCAN+rVV10 single point (8 atoms, 224 k-points): 6 s on 16 vCPUs (AMD EPYC).", "r²SCAN+rVV10 relaxation in a fixed cell, 5 runs (4 atoms, 56 k-points, cell with vacuum): from 8 s (5 steps) to 22 s (6 steps) on 4 vCPUs (Intel Xeon), summing to 85 s.", "r²SCAN+rVV10 single point with band energies, 4 runs (4 atoms, cell with vacuum): from 16 s (36 k-points, bands at 73 k-points) to 20 s (32 k-points, bands at 46 k-points) on 4 vCPUs (Intel Xeon), summing to 72 s.", "r²SCAN+rVV10+SOC single point with band energies, 2 runs (4 atoms, 24 k-points, cell with vacuum): 4 s (with a search for the band edges over many further k-points) and 6 s (bands at 14 k-points) on 16 vCPUs (AMD EPYC).", "Together these used 24 vCPU-minutes."]}}